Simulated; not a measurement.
{"formula": "HfGeTe4", "space_group": "Cmc2_1", "property": "piezoelectric response", "method": {"name": "r²SCAN+rVV10, from the Berry phases and stresses of strained cells, the Born charges and the vibrations at Γ, at 0 K, with the response to a field in r²SCAN", "program": "dft", "known_error": "In our tests of r²SCAN on three crystals like wurtzite, d₃₃ was 2 to 20% from the measured one, and a soft crystal's coefficients, or those whose electrons' and atoms' parts largely cancel, can be much further off."}, "notes": ["The coefficients are the independent ones of one domain, in Voigt's notation, with x along a and y in the plane of a and b. e is for a held strain, and d for a free crystal. Both change sign in the inverted crystal.", "The values leave out spin–orbit coupling.", "The remaining notes are on the crystal's structure and ground state.", "With spin–orbit coupling a gap in r²SCAN+rVV10 is usually too narrow, so it needn't be nearer the real one than the gap without."], "caution": "The crystal's structure or ground state is in some doubt; see the notes after the results.", "structure": {"cell": {"a": 3.996, "b": 16.154, "c": 11.028}, "sites": [["Hf", "4a", 0, 0.1531, 0], ["Ge", "4a", 0, 0.2716, 0.1893], ["Te", "4a", 0, 0.1208, 0.7276], ["Te", "4a", 0, 0.2231, 0.4237], ["Te", "4a", 0, 0.3982, 0.6869], ["Te", "4a", 0, 0.4805, 0.4696]], "relaxed_in": "r²SCAN+rVV10", "starting_structure": "a measured one from the Crystallography Open Database"}, "values": {"largest_longitudinal_e_C_per_m2": 0.36, "largest_longitudinal_d_pC_per_N": 8.9, "largest_shear_d_pC_per_N": 13.6, "size_of_hydrostatic_d_pC_per_N": 7.7, "largest_longitudinal_g_mV_m_per_N": 72.8, "largest_thickness_coupling_k2_percent": 2.3, "largest_shear_thickness_coupling_k2_percent": 3.7, "largest_clamped_film_e31f_C_per_m2": 0.23, "largest_harvesting_figure_GPa": 0.46, "e_C_per_m2": {"e15": 0.12, "e24": 0.27, "e31": -0.09, "e32": 0.25, "e33": 0.23}, "d_pC_per_N": {"d15": 5.2, "d24": 13.6, "d31": -2.7, "d32": 8.4, "d33": 1.9}, "elastic_constants_GPa": {"C11": 92.5, "C12": 14.8, "C13": 14.7, "C22": 31.3, "C23": 14.7, "C33": 77.5, "C44": 19.9, "C55": 23.7, "C66": 15.3}}, "ground_state": {"method": "r²SCAN+rVV10", "program": "dft", "energy_above_hull_meV_per_atom": 0, "magnetic_order": "none"}, "notes_on_the_results": {"notes": ["The longitudinal e is largest in size along (x, y, z) = (0.00, 0.73, 0.69), at +0.36 C/m². Of that, −0.02 comes from the electrons with the atoms held, and +0.38 from the atoms' shifts.", "A plate's most nearly longitudinal thickness vibration has a coupling k² of up to 2.3%, with the plate's normal along (x, y, z) = (0.00, 0.90, 0.43). Along it, the static permittivity with the cell held is 12.3, and the stiffness against stretching is 40 GPa. A shear thickness vibration's k² is up to 3.7%, with the normal along b. Its motion is along (x, y, z) = (0.00, 0.00, 1.00), with an e of 0.27 C/m² in size and a stiffness at zero field of 19.9 GPa. The static permittivity along that normal is 10.9.", "In a film that its substrate holds in the plane, the transverse coefficient e₃₁,f, which is the charge on its faces for a stretch in the plane, is up to 0.23 C/m² in size, with the film's normal along (x, y, z) = (0.00, 0.91, 0.41). With that normal, e₃₁,f is −0.23 C/m² for a stretch along (x, y, z) = (0.00, −0.41, 0.91), against −0.13 for one across that. Of the −0.23, −0.18 comes from the electrons with the atoms held, and −0.05 from the atoms' shifts. The harvesting figure e₃₁,f²/ε is up to 0.46 GPa, with the normal along (x, y, z) = (0.00, 0.92, 0.39), where the film's relative permittivity is 12.4.", "In size, the largest longitudinal d is 8.9 pC/N, along (x, y, z) = (0.00, 0.80, 0.61). The largest voltage coefficient g of a plate with electrodes on its faces, which is d over the free crystal's permittivity, both along its normal, is 72.8 mV m/N, along (x, y, z) = (0.00, 0.85, 0.53). The largest shear coefficient of any cut is 13.6 pC/N in size, with the field along b, and the shear in a plane that contains the field. The hydrostatic coefficient, which is the polarisation that an equal pressure on all sides gives, is 7.7 pC/N in size. For a field along the polar axis, in whichever sense gives the larger result, the least of the three principal strain coefficients is −2.7 pC/N.", "The remaining notes are on the crystal's structure and ground state.", "In r²SCAN+rVV10, a gap as narrow as this crystal's is often half the real one, or less."]}, "run_times": {"this_property": ["r²SCAN+rVV10 finite-difference Γ-point phonons with their ground state (12 atoms, 120 k-points): 4.4 min on 16 vCPUs (AMD EPYC).", "r²SCAN DFPT permittivity and Born charges with their ground state (12 atoms, 120 k-points, further k-points of its own for the field's response): 5.6 min on 4 vCPUs (AMD EPYC 9R45).", "r²SCAN+rVV10 single point with Berry-phase polarisation, 7 runs (12 atoms, 576 k-points): 40 to 95 s each on 16 vCPUs, summing to 7.8 min.", "Together these used 3.6 vCPU-hours."]}}